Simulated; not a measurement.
{"formula": "Sm(OH)2Cl", "space_group": "Pnma", "property": "band gap", "method": {"name": "HSE06, without phonons or spin–orbit coupling", "program": "our DFT code"}, "notes": ["Real 4f levels can lie within the gap, and absorb light below it.", "The remaining notes are on the crystal's structure and ground state.", "Sm is calculated as trivalent, with its 4f electrons held in the core, so their moment and levels are left out. Its PAW file is pslibrary's, regenerated with an added f projector that was set by agreement with VASP.", "Sm's empty 4f level may really lie below the conduction band, and narrow the gap."], "structure": {"cell": {"a": 12.663, "b": 3.752, "c": 6.263}, "sites": [["Sm", "4c", 0.0609, 0.25, 0.2483], ["O", "4c", 0.0444, 0.25, 0.6332], ["O", "4c", 0.4184, 0.25, 0.5003], ["H", "4c", 0.1136, 0.25, 0.6988], ["H", "4c", 0.3475, 0.25, 0.4432], ["Cl", "4c", 0.2809, 0.25, 0.9092]], "relaxed_in": "r²SCAN", "starting_structure": "a measured one from the Crystallography Open Database"}, "values": {"band_gap_eV": 6.18, "gap_type": "direct", "valence_top_at": "Γ", "conduction_bottom_at": "Γ", "least_direct_gap_eV": 6.18}, "ground_state": {"method": "r²SCAN", "program": "our DFT code", "energy_above_hull_meV_per_atom": 0, "band_gap_eV": 5.23, "magnetic_order_without_4f_moments": "none"}, "notes_on_the_results": {"on_the_method": {"known_error": "In our tests on 19 crystals other than halides to which it gave over 6 eV, HSE06 missed the measured gap, mostly an edge of absorption, by 0.65 eV on average, and was usually too narrow."}}, "run_times": {"this_property": ["Our DFT code, HSE06 single point with band energies (24 atoms, 30 k-points, bands at 2 k-points): 82 s on 16 vCPUs (AMD EPYC)."]}}